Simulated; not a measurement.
{"formula": "CsUO3Cl", "space_group": "P2_1/m", "property": "dielectric response", "method": {"name": "r²SCAN perturbation theory, at 0 K", "program": "dft", "known_error": "In our tests against measurements, in r²SCAN, electronic permittivities under 5, in transition metals' compounds, were typically 10% off (4 crystals), and static ones under 20 were 4% off (85, mostly measured at room temperature), but no tested crystal had Pa or a heavier actinide."}, "notes": ["The indices and the reflectance, at normal incidence, hold well below the gap and above the vibrations, and the polarisability is by Clausius and Mossotti's relation. A single permittivity is a mean over directions, and the single index and the reflectance follow from the mean electronic permittivity. The principal indices are listed lowest first, and the birefringence is their spread.", "Tensors have x along a and y in the plane of a and b, and a Born tensor is that of the atom at its site's listed position, with a row for each direction of the field. An element's sites are numbered in the structure's order.", "The listed frequencies are harmonic, at Γ and transverse, with each degenerate set given once. Stability away from Γ wasn't calculated.", "The values leave out spin–orbit coupling.", "The remaining notes are on the crystal's structure and ground state.", "Where empty 5f levels set the gap, that in r²SCAN can be far narrower than a hybrid functional's, and we haven't tested it against measurement.", "With spin–orbit coupling a gap in r²SCAN is usually too narrow, so it needn't be nearer the real one than the gap without."], "values": {"static_permittivity": 9.55, "electronic_permittivity": 3.3, "ionic_permittivity": 6.25, "refractive_index": 1.82, "principal_refractive_indices": [1.685, 1.77, 1.984], "birefringence": 0.299, "reflectance_below_the_gap": 0.084, "electronic_polarisability_Å3_per_formula_unit": 14.4, "static_permittivity_tensor": [[6.07, 0, 0.76], [0, 14.4, 0], [0.76, 0, 8.19]], "electronic_permittivity_tensor": [[2.89, 0, 0.12], [0, 3.94, 0], [0.12, 0, 3.08]], "born_charges_e": [{"site": "Cs", "mean": 1.43, "tensor": [[1.75, 0, -0.08], [0, 1.23, 0], [-0.16, 0, 1.31]]}, {"site": "U", "mean": 5.39, "tensor": [[4.73, 0, -0.05], [0, 7.18, 0], [0.05, 0, 4.24]]}, {"site": "O1", "mean": -1.49, "tensor": [[-2.8, 0, 0.49], [0, -0.9, 0], [-0.1, 0, -0.76]]}, {"site": "O2", "mean": -2.59, "tensor": [[-0.65, 0, -0.67], [0, -4.9, 0], [-0.68, 0, -2.24]]}, {"site": "O3", "mean": -1.44, "tensor": [[-2.34, 0, 0.57], [0, -0.98, 0], [1.15, 0, -0.99]]}, {"site": "Cl", "mean": -1.3, "tensor": [[-0.7, 0, -0.26], [0, -1.63, 0], [-0.27, 0, -1.57]]}], "infrared_active_frequencies_cm-1": [41, 61, 68, 93, 105, 159, 176, 216, 245, 255, 314, 365, 478, 768, 837], "permittivity_that_each_adds": [0.68, 0.03, 0.46, 0.43, 1.41, 0.23, 0.43, 0.04, 0.14, 0.87, 0.0, 1.14, 0.22, 0.02, 0.16], "other_optical_frequencies_cm-1": [33, 50, 57, 83, 86, 104, 113, 131, 183, 190, 196, 214, 260, 266, 452, 547, 795, 829], "highest_polar_longitudinal_frequency_cm-1": 908}, "structure": {"cell": {"a": 7.835, "b": 4.138, "c": 8.89, "beta": 105.58}, "sites": [["Cs", "2e", 0.148, 0.25, 0.2527], ["U", "2e", 0.3815, 0.25, 0.8309], ["O", "2e", 0.175, 0.25, 0.8894], ["O", "2e", 0.5529, 0.25, 0.0815], ["O", "2e", 0.5742, 0.25, 0.7548], ["Cl", "2e", 0.7796, 0.25, 0.4082]], "relaxed_in": "r²SCAN", "starting_structure": "a measured one from the Crystallography Open Database"}, "ground_state": {"method": "r²SCAN", "program": "dft", "energy_above_hull_meV_per_atom": 0, "magnetic_order": "none"}, "notes_on_the_results": {"notes": ["Of the 6.25 that the ions add to the mean permittivity, 1.41 comes from the vibration at 105 cm⁻¹ (kinetic energy 92% Cl), 1.14 from that at 365 cm⁻¹ (98% O) and 0.87 from that at 255 cm⁻¹ (90% O). The lowest vibration that adds 0.1 or more is at 41 cm⁻¹ (51% Cs, 20% U, 17% O and 12% Cl), and adds 0.68. The polar vibrations' mean frequency, weighted by what each adds and taken over inverse squares, is 91 cm⁻¹.", "The lowest optical vibration's kinetic energy is 48% Cs, 33% U and 11% Cl, and the highest one's 88% O and 12% U.", "The structure's symmetry forbids piezoelectricity."]}, "run_times": {"this_property": ["r²SCAN DFPT Γ-point phonons, permittivity and Born charges with their ground state (12 atoms, 60 k-points, 240-point k-mesh for the field's response in a reduced basis, 720-point k-mesh for the sum of the electric susceptibility): 7.0 min on 16 vCPUs (AMD EPYC)."]}}